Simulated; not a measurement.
{"formula": "K4I2O9", "space_group": "P6_3/mmc", "property": "dielectric response", "method": {"name": "r²SCAN perturbation theory, at 0 K", "program": "dft", "known_error": "In our tests against measurements, in r²SCAN, electronic permittivities of main-group and closed-shell compounds were typically 4% too high (65 crystals)."}, "notes": ["The indices and the reflectance, at normal incidence, hold well below the gap and above the vibrations, and the polarisability is by Clausius and Mossotti's relation. A single permittivity is a mean over directions, and the single index and the reflectance follow from the mean electronic permittivity. The principal indices are listed lowest first, and the birefringence is their spread.", "Tensors have x along a and y in the plane of a and b, and a Born tensor is that of the atom at its site's listed position, with a row for each direction of the field. An element's sites are numbered in the structure's order.", "The listed frequencies are harmonic, at Γ and transverse, with each degenerate set given once, and a negative one is imaginary. Stability away from Γ wasn't calculated.", "The values leave out spin–orbit coupling.", "The remaining notes are on the crystal's structure and ground state.", "The gap in r²SCAN is typically 20 to 30% too narrow, by our tests."], "structure": {"cell": {"a": 6.102, "c": 15.942}, "sites": [["K", "2a", 0, 0, 0], ["K", "2b", 0, 0, 0.25], ["K", "4f", "1/3", "2/3", 0.1104], ["I", "4f", "1/3", "2/3", 0.6595], ["O", "6h", 0.5315, 0.063, 0.25], ["O", "12k", 0.1828, 0.3656, 0.6066]], "relaxed_in": "r²SCAN", "starting_structure": "a measured one from the Crystallography Open Database"}, "values": {"static_permittivity": null, "electronic_permittivity": 2.59, "ionic_permittivity": null, "refractive_index": 1.61, "principal_refractive_indices": [1.589, 1.589, 1.652], "birefringence": 0.063, "reflectance_below_the_gap": 0.055, "electronic_polarisability_Å3_per_formula_unit": 21.3, "static_permittivity_tensor": null, "electronic_permittivity_tensor": [[2.53, 0, 0], [0, 2.53, 0], [0, 0, 2.73]], "born_charges_e": [{"site": "K1", "mean": 1.41, "tensor": [[1.28, 0, 0], [0, 1.28, 0], [0, 0, 1.68]]}, {"site": "K2", "mean": 1.12, "tensor": [[1.27, 0, 0], [0, 1.27, 0], [0, 0, 0.82]]}, {"site": "K3", "mean": 1.23, "tensor": [[1.27, 0, 0], [0, 1.27, 0], [0, 0, 1.15]]}, {"site": "I", "mean": 3.96, "tensor": [[3.56, 0, 0], [0, 3.56, 0], [0, 0, 4.76]]}, {"site": "O1", "mean": -1.47, "tensor": [[-0.97, 0, 0], [0, -1.47, 0], [0, 0, -1.95]]}, {"site": "O2", "mean": -1.42, "tensor": [[-1.09, 0, 0], [0, -1.76, -0.39], [0, -0.45, -1.41]]}], "infrared_active_frequencies_cm-1": [34, 98, 103, 116, 154, 188, 193, 325, 361, 440, 537, 555, 791, 796], "permittivity_that_each_adds": null, "other_optical_frequencies_cm-1": [-57, -51, -23, 13, 22, 43, 62, 78, 82, 87, 95, 100, 106, 115, 118, 119, 145, 176, 184, 185, 201, 232, 232, 262, 275, 307, 313, 331, 399, 424, 424, 440, 448, 448, 555, 590, 648, 649, 794, 795, 796, 817, 822, 823], "highest_polar_longitudinal_frequency_cm-1": 835}, "ground_state": {"method": "r²SCAN", "program": "dft", "energy_above_hull_meV_per_atom": 0, "magnetic_order": "none"}, "notes_on_the_results": {"notes": ["The static permittivity is too unsure to count as a result. A vibration at Γ is imaginary, at 57i cm⁻¹, so in r²SCAN the crystal would distort, unless zero-point motion or heat holds it. The ions' response holds only at a minimum. Moving the atoms along the vibration at 57i cm⁻¹ would lower the space group to P6_3/m. As calculated, the static permittivity would be 7.83 in the plane of a and b and 22.5 along c, with a mean of 12.7.", "The lowest optical vibration's kinetic energy is 100% O, and the highest one's 91% O.", "By site, the lowest vibration's kinetic energy is 76% O2 and 24% O1.", "The structure's symmetry forbids piezoelectricity."]}, "run_times": {"this_property": ["r²SCAN DFPT Γ-point phonons, permittivity and Born charges with their ground state (30 atoms, 50 k-points, further k-points of its own for the field's response): 2.4 min on 16 vCPUs (AMD EPYC)."]}}